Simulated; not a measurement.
{"formula": "Pr3InO", "space_group": "Pm-3m", "property": "surface energy and work function", "of": {"face": "(1 1 1)", "terminations": ["Pr3In, with O at 1.45 Å beneath it as cut", "O, with Pr3In at 1.45 Å beneath it as cut"]}, "method": {"name": "r²SCAN on a slab", "program": "our DFT code", "known_error": "In our r²SCAN tests, work functions were 0.2 eV too low on average and up to 0.7 (37 faces of 16 crystals), and five elements' mean surface energies within 21% of measurement; compounds' are untested."}, "notes": ["The surface stress is rough: in our test on one face of a metal, it went from 0.8 to 1.9 N/m with the mesh and the thickness.", "The cut breaks 13.7 Pr–In (3.55 Å), 13.7 Pr–Pr (3.55 Å) and 6.9 Pr–O (2.51 Å) bonds per nm², for the two new faces together.", "The slab's two sides differ, so its energy and stress are their means, and any pair of numbers is in the order of the terminations.", "The slab is bare and stoichiometric. A learned potential (PET-OMat) chose its cut and starting positions, from which r²SCAN relaxed it, with its middle held. A reconstruction may have been missed, and no other thickness was tried.", "The remaining notes are on the crystal's structure and ground state.", "Pr is calculated as trivalent, with its 4f electrons held in the core, so their moment and levels are left out. Its PAW file is pslibrary's, regenerated with an added f projector that was set by agreement with VASP."], "values": {"mean_surface_energy_J_per_m2": 1.13, "work_function_eV": [3.13, 3.76], "mean_tensile_surface_stress_averaged_over_directions_N_per_m": 0.5, "outer_atoms_move_out_from_slab_middle_A": [{"Pr": 0.07, "In": -0.1}, {"O": -0.37}]}, "structure": {"cell": {"a": 5.02}, "sites": [["Pr", "3c", 0, 0.5, 0.5], ["In", "1a", 0, 0, 0], ["O", "1b", 0.5, 0.5, 0.5]], "relaxed_in": "r²SCAN", "starting_structure": "a measured one from the Crystallography Open Database", "slab": {"atoms": 20, "thickness_A": 11.6, "surface_cell": {"a": 7.1, "b": 7.1, "gamma": 60.0}}}, "ground_state": {"method": "r²SCAN", "program": "our DFT code", "energy_above_hull_meV_per_atom": 0, "magnetic_order_without_4f_moments": "none"}, "notes_on_the_results": {"notes": ["Another cut of this face gives 1.11 J/m²."]}, "run_times": {"this_property": ["The learned potential PET-OMat, first guess at the structure, which DFT may not use (5 atoms): 9 s on 4 vCPUs (AMD EPYC).", "The learned potential PET-OMat, screening and relaxations of candidate slabs, 3 runs (at most 96 atoms): from 24 s (1 face) to 1.8 min (7 faces) on 16 vCPUs (AMD EPYC), summing to 2.6 min.", "Our DFT code, r²SCAN relaxation in a fixed cell, 5 runs (cell with vacuum): from 16 s (15 atoms, 64 k-points, 4 steps) to 62 s (40 atoms, 18 k-points, 6 steps) on 16 vCPUs (AMD EPYC), summing to 2.5 min.", "Our DFT code, r²SCAN single point, 4 runs: from 23 s (5 atoms, 1,573 k-points) to 80 s (15 atoms, 121 k-points, cell with vacuum) on 4 vCPUs (Intel Xeon), summing to 3.5 min.", "Our DFT code, r²SCAN single point, 6 runs: from 14 s (15 atoms, 88 k-points, cell with vacuum) to 66 s (40 atoms, 40 k-points, cell with vacuum) on 16 vCPUs, summing to 3.2 min.", "Together these used 2.5 vCPU-hours.", "These runs were for 5 cuts of its faces together."]}}